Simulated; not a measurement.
{"formula": "Pm4SmN5", "space_group": "I4", "property": "effective masses", "method": {"name": "r²SCAN without spin–orbit coupling or phonons, as the bare bands' conductivity masses, averaged over each edge's carriers at 300 K", "program": "Our DFT code and BoltzTraP2 26.3.1"}, "notes": ["A carrier's mass is the harmonic mean over directions.", "The distance to the next band is the least at one k-point, among the states within 0.1 eV of the edge.", "Real 4f levels, which are left out, can lie within the gap, and then take the place of a band edge.", "Coordinates of k are in the reciprocal axes of the conventional cell.", "The remaining notes are on the crystal's structure and ground state.", "Pm and Sm are calculated as trivalent, with their 4f electrons held in the core, so those moments and levels are left out. Their PAW files are pslibrary's, regenerated with an added f projector that was set by agreement with VASP.", "Sm's empty 4f level may really lie below the conduction band, and narrow the gap."], "caution": "Some of these results are doubtful; see the notes after them.", "structure": {"cell": {"a": 8.046, "c": 5.102}, "sites": [["Pm", "8c", 0.1002, 0.2997, 0], ["Sm", "2a", 0, 0, 0.4995], ["N", "2a", 0, 0, 0.0121], ["N", "8c", 0.0995, 0.2986, 0.5105]], "relaxed_in": "r²SCAN", "starting_structure": "a calculated one from the Alexandria database"}, "values": {"electron_mass_mₑ": 0.13, "electron_masses_by_direction_mₑ": {"in the ab plane": 0.091, "along c": 1.3}, "electron_density_of_states_mass_mₑ": 0.2, "effective_density_of_conduction_states_at_300_K_per_cm3": 2.3e+18, "conduction_bottom_at": "zone-boundary point k = (1, 0, 0)", "distance_to_the_next_conduction_band_eV": 1.31, "hole_mass_mₑ": 0.54, "hole_masses_by_direction_mₑ": {"in the ab plane": 0.58, "along c": 0.47}, "hole_density_of_states_mass_mₑ": 1.2, "effective_density_of_valence_states_at_300_K_per_cm3": 3.5e+19, "valence_top_at": "near k = (0.04, 0.04, 0)", "distance_to_the_next_valence_band_eV": 0.0}, "ground_state": {"method": "r²SCAN", "program": "our DFT code", "energy_above_hull_meV_per_atom": 0, "magnetic_order_without_4f_moments": "none"}, "notes_on_the_results": {"notes": ["The gap of these bands, 0.19 eV, is well under HSE06's, 0.65, so a light band's mass is probably too light.", "The remaining notes are on the crystal's structure and ground state.", "In r²SCAN, a gap as narrow as this crystal's is often half the real one, or less."], "on_the_method": {"known_error": "These bands' gap is far from HSE06's, which our tests don't cover, and a light band's mass can then be off by a factor of two or more."}}, "run_times": {"this_property": ["Our DFT code, r²SCAN single point with band energies, 2 runs (10 atoms, 160 k-points): 8 s (bands at 1 k-point) and 14 s (bands at 50 k-points) on 4 vCPUs (AMD EPYC).", "Our DFT code, r²SCAN single point with band energies, 5 runs (10 atoms, 160 k-points): from 7 s to 16 s (both of those: bands at 320 k-points) on 16 vCPUs, summing to 60 s.", "BoltzTraP2, band interpolation and Boltzmann transport (10 atoms, 5 bands, 757 irreducible k-points): 25 s on 4 vCPUs (AMD EPYC).", "Together these used 19 vCPU-minutes."]}}